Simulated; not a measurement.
{"formula": "Ba2TiO4", "space_group": "P2_1/c", "property": "point defect", "of": {"defect": "K on Ba's site", "site": ["Ba", "4e", 0.3069, 0.1594, 0.0743]}, "method": {"name": "DD-RSH-CAM supercell at one k-point, with the atoms relaxed from where r²SCAN left them after a search in PBEsol, and corrected for its size, with r²SCAN's changes of energy in a larger supercell of 112 atoms", "program": "VASP 6.6.1, with our DFT code for the band gap and the permittivities, and pydefect 0.10.1 for the correction", "known_error": "Four deep acceptors' levels were 0.4 to 1.2 eV deeper than measured; those tests had no larger supercell and no relaxation in the hybrid."}, "notes": ["This K has no valence electron left to give once the defect's charge is −1, so at +1 the further holes are on the host's atoms. Only the nearest neighbours are listed, so longer bonds may be left out. An element's sites are numbered in the order in which the structure lists them.", "The remaining notes are on the crystal's structure and ground state.", "In a wide-gap oxide of Ti, V, Nb, Ta, Mo or W, the gap in r²SCAN is typically 0 to 15% below the measured edge of absorption, by our tests."], "caution": "Some of these results are doubtful; see the notes after them.", "values": {"host_band_gap_eV": 7.3, "stable_charges": [2, 1, -1], "further_charges_may_be_stable": true, "transition_levels": [{"charges": "+2/+1", "above_valence_band_eV": 1.69, "below_conduction_band_eV": 5.61}, {"charges": "+1/-1", "above_valence_band_eV": 2.19, "below_conduction_band_eV": 5.11}]}, "structure": {"cell": {"a": 6.148, "b": 7.682, "c": 11.873, "beta": 117.45}, "sites": [["Ba", "4e", 0.0251, -0.0011, 0.3007], ["Ba", "4e", 0.3069, 0.1594, 0.0743], ["Ti", "4e", 0.3434, 0.72, 0.0828], ["O", "4e", 0.1424, 0.6755, 0.6375], ["O", "4e", 0.2591, 0.6813, 0.4281], ["O", "4e", 0.2791, 0.0091, 0.5655], ["O", "4e", 0.3336, 0.2397, 0.8116]], "relaxed_in": "r²SCAN", "starting_structure": "a measured one from the Crystallography Open Database"}, "ground_state": {"method": "r²SCAN", "program": "our DFT code", "energy_above_hull_meV_per_atom": 0, "magnetic_order": "none"}, "notes_on_the_results": {"notes": ["Charges from +3 to −1 were calculated, in a supercell of 56 atoms whose images lie 9.8 Å apart. There, at one mean-value k-point, away from Γ, VASP relaxed 69 defect structures with PBEsol, and then, with r²SCAN, the best at each charge that the defect held. A relaxation stops, often at its first step in the second functional, once it is predicted to gain under 4 meV more in the first or 8 meV in the second, and that gain is counted. One that runs out of steps may have up to 50 meV left. The size correction (after Kumagai and Oba) uses a static permittivity of 13.0 to 16.5 by axis. Each of two sites of Ba had its own search through the charges. The numbers here are for the site Ba2, on which the defect costs least in r²SCAN, to within 0.05 eV, at a charge of 0.", "VASP then relaxed the perfect cell and six of the defect's structures in DD-RSH-CAM, on the same lattice. The perfect cell's atoms moved by up to 0.12 Å, which gained 0.41 eV, and the defect's structures were given the same moves beforehand. The valence-band top is the perfect cell's highest level, moved by r²SCAN's step from its k-point to the true top. The gap of 7.30 eV is DD-RSH-CAM's by our DFT code on r²SCAN's structure, plus the 0.06 eV by which relaxing widened it at the cell's k-point. DD-RSH-CAM's share of exact exchange falls from 100% at short range to 28% at long range, which is the inverse of the crystal's electronic permittivity, and is half way between at 0.4 Å. Where a band edge is made of d levels whose shell isn't full, DD-RSH-CAM's gap can be far too wide: by 1 to 3 eV in the monoxides from MnO to NiO (Liu et al., 2020, J. Phys.: Condens. Matter 32, 015502). In our tests it is 0.7 eV too wide in TiO₂, whose shell is empty, and in LiCoO₂, whose cobalt has no moment, it is 6.5 eV where HSE06 gives 4.2.", "With r²SCAN, VASP also relaxed the states that are stable or nearly so in a larger supercell, of 112 atoms whose images lie 13.1 Å apart, and corrected them likewise. That changed their energies by +0.05 eV at +1, −0.03 eV at 0 and −0.01 eV at −1. DD-RSH-CAM wasn't run in that cell, and its energies at those charges are given the same changes.", "As the Fermi level rises through the gap, the defect's charge goes from +2 to +1, then −1. (+2/+1) lies 1.69 eV above the valence-band top and 5.61 eV below the conduction-band bottom. (+1/−1) lies 2.19 eV above the valence-band top and 5.11 eV below the conduction-band bottom. It takes more than one electron at once (negative U), and there the charge 0 lies 0.10 eV higher.", "Counting from the valence-band top, the study from r²SCAN's energies, in HSE06's gap of 5.7 eV, has (+1/0) unsettled at 0.67 eV; (0/−1) at 1.10 eV. That puts (0/−1) 4.64 eV below HSE06's conduction-band bottom. That study's energy at a charge of 0 isn't plain r²SCAN's, whose self-interaction tends to spread a carrier. The trapped hole's energy is taken from its orbital, as calculated in the same structure without that carrier.", "At a charge of −1, it has 6 O at 2.63 to 3.12 Å, where Ba had 6 O at 2.55 to 3.05 Å. At a charge of +1, it has 4 O at 2.61 to 2.98 Å, where Ba had 6 O at 2.55 to 3.05 Å (of which 2 O are now 3.36 to 3.41 Å away), and one O atom has moved 1.7 Å off its site, and two O have formed a bond of 1.45 Å. At a charge of +2, with one unpaired electron and 70% of the atoms' spin on one O, it has 4 O at 2.60 to 2.94 Å, where Ba had 6 O at 2.55 to 3.05 Å (of which 2 O are now 3.36 to 3.39 Å away), and one O atom has moved 1.7 Å off its site, and two O have formed a bond of 1.45 Å.", "At a charge of +3 the run of a structure that isn't among the stable ones in r²SCAN didn't finish soundly, and is left out.", "The defect's own relaxation in DD-RSH-CAM gained 1.03 eV at +2, 0.17 eV at +1, 0.12 eV at 0 and 0.03 eV at −1. With self-interaction taken out, the study in r²SCAN traps a hole 1.10 eV from the valence-band top, at a charge of 0. Methods can differ by half an eV or more on such a carrier, even on one structure.", "The following capture's numbers are only for information, and aren't settled, since one of its two states isn't counted as stable. At a charge of 0 the defect can capture an electron from the conduction-band bottom, which frees 5.21 eV. The atoms then move, by 3.8 amu^½ Å in mass-weighted distance, and give 1.57 eV to phonons, so the emission peaks at 3.64 eV. Of that relaxation, 0.38 eV is the correction for the cell's size, mostly for the ions' polarisation beyond it. The motion and its forces are only those within the cell. By the forces that set off that motion, the phonons' mean energy is 63 meV, and so the Huang–Rhys factor is 25. That makes the band 0.74 eV wide at half its height in the cold, and 0.81 eV at 300 K. The two states' parabolas cross 2.1 eV up, which is the classical barrier to capture without light. Any error in DD-RSH-CAM's gap passes into these energies. This capture is at the level (0/−1), 2.09 eV above the valence-band top and 5.21 eV below the conduction-band bottom. That isn't among the levels above, since the state at a charge of 0 misses being stable by 0.10 eV where it comes nearest. In that state, with one unpaired electron and 71% of the atoms' spin on one O, it has 6 O at 2.65 to 3.14 Å, where Ba had 6 O at 2.55 to 3.05 Å.", "At a charge of +3 and +1 at least one starting structure didn't settle, or rearranged the whole cell, and is left out.", "The levels on the other site are only for information, and are from r²SCAN's energies in the first supercell, counted from HSE06's valence-band top. On Ba1 it costs 0.44 eV more in mid-gap, and has (+1/−1) at 1.06 eV."]}, "run_times": {"this_property": ["Our DFT code, r²SCAN DFPT permittivity and Born charges with their ground state (28 atoms, 24 k-points, further k-points of its own for the field's response): 57 s on 16 vCPUs (AMD EPYC).", "Our DFT code, RPA@r²SCAN dielectric matrix at one q-point with its ground state (28 atoms, 2 k-points, 2,076 empty bands, 150 eV screening cutoff): 1.7 min on 16 vCPUs (AMD EPYC).", "Our DFT code, DD-RSH-CAM single point (28 atoms, 12 k-points): 2.0 min on 16 vCPUs (AMD EPYC).", "Our DFT code, DD-RSH-CAM's screened stand-in single point with band energies (28 atoms, 12 k-points, bands at 7 k-points): 5.8 min on 16 vCPUs (AMD EPYC).", "Our DFT code, r²SCAN single point (28 atoms, 24 k-points): 14 s on 4 vCPUs (AMD EPYC).", "Our DFT code, HSE06 single point with band energies (28 atoms, 12 k-points, bands at 7 k-points): 4.8 min on 16 vCPUs (AMD EPYC).", "Our DFT code, r²SCAN single point with band energies (28 atoms, 40 k-points, bands at 4 k-points): 10 s on 16 vCPUs (AMD EPYC).", "Our DFT code, r²SCAN DFPT Γ-point phonons, permittivity and Born charges with their ground state (28 atoms, 24 k-points, further k-points of its own for the field's response): 1.8 min on 16 vCPUs (AMD EPYC).", "pydefect, finite-size charge corrections, 86 runs: 2 to 4 s each on 4 vCPUs, summing to 3.1 min.", "Its runs, timed or not, include those on the perfect crystal, and the semilocal search for the defect's structures."]}}